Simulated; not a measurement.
{"formula": "C6H9BBr3P", "space_group": "P2_1/c", "property": "refractive index and optical absorption", "method": {"name": "r²SCAN+rVV10 by independent particles, moved to HSE06's gap, without excitons, local fields, phonons or spin–orbit coupling", "program": "dft", "known_error": "In our tests on three crystals of molecules or rare-gas atoms the refractive index was 6 to 9% too high, partly because their relaxed cells are denser than the measured ones."}, "notes": ["The onsets rest on HSE06's gap, which is too narrow in such crystals, and leave out excitons, which lower a real edge and so take back much of that error, or reverse it. In our two tests, that gap lay 0.3 and 0.4 eV above the measured edge of absorption.", "Coordinates of k are in the reciprocal axes of the conventional cell.", "The remaining notes are on the crystal's structure and ground state.", "In a crystal of molecules, the gap in r²SCAN+rVV10 was typically 35 to 45% narrower than by G₀W₀ in our tests."], "structure": {"cell": {"a": 6.698, "b": 11.14, "c": 15.69, "beta": 111.39}, "sites": [["C", "4e", 0.0079, 0.2144, 0.1278], ["C", "4e", 0.0362, 0.2284, 0.5587], ["C", "4e", 0.3855, 0.1083, 0.0725], ["C", "4e", 0.4492, 0.0735, 0.6568], ["C", "4e", 0.4557, 0.1335, 0.5846], ["C", "4e", 0.456, 0.5961, 0.3467], ["H", "4e", 0.0781, 0.6627, 0.9826], ["H", "4e", 0.1216, 0.1489, 0.1694], ["H", "4e", 0.1311, 0.7322, 0.3545], ["H", "4e", 0.3189, 0.0314, 0.0286], ["H", "4e", 0.3288, 0.0922, 0.686], ["H", "4e", 0.3873, 0.5084, 0.3236], ["H", "4e", 0.3897, 0.6717, 0.3017], ["H", "4e", 0.4241, 0.614, 0.945], ["H", "4e", 0.435, 0.5034, 0.8118], ["B", "4e", 0.1932, 0.2394, 0.3978], ["P", "4e", 0.2681, 0.2493, 0.5296], ["Br", "4e", 0.0176, 0.6285, 0.66], ["Br", "4e", 0.0616, 0.0758, 0.3596], ["Br", "4e", 0.4683, 0.2409, 0.8741]], "relaxed_in": "r²SCAN+rVV10", "starting_structure": "a measured one from the Crystallography Open Database"}, "values": {"refractive_index_at_long_wavelengths": 1.77, "electronic_permittivity": 3.13, "refractive_index_at_589_nm": 1.8, "refractive_index_at_589_nm_by_polarisation": {"nearly perpendicular to the bc plane": 1.79, "along b": 1.79, "at 10° from c": 1.83}, "birefringence_at_long_wavelengths": 0.027, "birefringence_at_589_nm": 0.034, "abbe_number": 31, "onset_of_direct_absorption_at_1_per_μm_eV": 5.06, "onset_above_band_gap_eV": 0.05, "onset_of_direct_absorption_at_10_per_μm_eV": 5.19, "direct_absorption_at_589_nm_per_μm": 0, "efficiency_of_an_ideal_solar_cell_0.5_μm_thick_by_direct_absorption_percent": 0.0}, "ground_state": {"method": "r²SCAN+rVV10", "program": "dft", "energy_above_hull_meV_per_atom": 176, "magnetic_order": "none"}, "notes_on_the_results": {"notes": ["Every transition is moved up by 0.92 eV, which makes the least direct gap 5.01 eV, as in HSE06. That is also its band gap, to within 0.02 eV.", "The transition across r²SCAN+rVV10's least direct gap, at a point near k = (0.5, 0.38, 0), is weak: its Kane energy 2|p|²/m is 0.16 eV, as a mean over polarisations. That is summed over the 2 transitions within about 0.03 eV of the lowest. The first transition at that point whose mean Kane energy is 1 eV or more lies 0.49 eV higher.", "Some polarisation reaches 1 per μm at 5.04 eV, and at 5.17 eV all of them do, a spread of 0.13 eV. The first polarisation lies nearly perpendicular to the bc plane and the last along c, 85° apart.", "Up to 12 eV, the mean ε₂, smoothed by 0.1 eV, has 5 peaks, of which the lowest in energy and the most prominent are 2.3 at 5.7 eV, 3.5 at 6.7 eV, 2.8 at 8.8 eV and 5.6 at 10.4 eV."]}, "run_times": {"this_property": ["HSE06 single point with band energies (80 atoms, 6 k-points, bands at 9 k-points): 77 s on 32 vCPUs (Intel Xeon).", "r²SCAN+rVV10 single point with independent-particle optics (80 atoms, 20 k-points, 358 bands, k·p interpolation between the k-points): 89 s on 16 vCPUs (Intel Xeon).", "r²SCAN+rVV10 single point with independent-particle optics (80 atoms, 20 k-points, 1 k-point for the optics, 135 empty bands): 89 s on 16 vCPUs (Intel Xeon).", "Together these used 89 vCPU-minutes."]}}